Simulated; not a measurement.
{"formula": "GaSb2O6", "space_group": "P4_2/mnm", "property": "relaxed structure and formation energy", "method": {"name": "r²SCAN", "program": "dft", "known_error": "On oxides and halides in our tests, it missed measured formation enthalpies by 0.07 eV per atom and volumes by 1% on average. Its competing phases and elements may have used any of our builds. Put on one zero, their energies agreed within 0.13 meV per atom in nine of ten, but about one magnetic run in fifty ended in another state."}, "notes": ["A learned potential took the relaxation's first steps, and DFT finished it. No distortion of lower symmetry was looked for, except any that an order of spins or orbitals brings, so the crystal may be unstable against one.", "The values with spin–orbit coupling rest on a further run, with no atom moved. All the others leave it out.", "The hull is built from a list of measured and predicted phases of these elements, in the same method. Most of those were relaxed by a learned potential and then loosely by DFT, which in a few left the potential's cell as it was.", "The states at the Fermi level are averaged over about 0.1 eV.", "A label such as O1 counts that element's sites, in the structure's order.", "The formation energy is relative to α-Ga, rhombohedral Sb and O₂ molecules.", "Our list of phases has no other structure of this formula, so none was compared."], "caution": "Some of these results are doubtful; see the notes after them.", "structure": {"cell": {"a": 4.715, "c": 9.469}, "sites": [["Ga", "2a", 0, 0, 0], ["Sb", "4e", 0, 0, 0.3329], ["O", "4f", 0.3026, 0.3026, 0], ["O", "8j", 0.3077, 0.3077, 0.336]], "relaxed_in": "r²SCAN", "before_relaxation": {"source": "a calculated one from the Alexandria database", "space_group": "P4_2/mnm", "cell": {"a": 4.778, "c": 9.573}, "sites": [["Ga", "2a", 0, 0, 0], ["Sb", "4e", 0, 0, 0.3328], ["O", "4f", 0.3044, 0.3044, 0], ["O", "8j", 0.3083, 0.3083, 0.3359]]}}, "values": {"formation_energy_eV_per_atom": -1.581, "energy_above_hull_meV_per_atom": 117, "cohesive_energy_eV_per_atom": 4.36, "band_gap_eV": 0.0, "states_at_fermi_level_per_eV_per_atom": 0.18, "unenhanced_sommerfeld_coefficient_mJ_per_K2_per_mol_of_atoms": 0.41, "density_g_per_cm3": 6.46, "volume_Å3_per_atom": 11.69, "magnetic_order": "none", "formation_energy_with_spin_orbit_eV_per_atom": -1.571, "band_gap_with_spin_orbit_eV": 0.0, "states_at_fermi_level_with_spin_orbit_per_eV_per_atom": 0.18, "dimensions_of_bonding": 3, "is_polar": false, "nearest_neighbours_Å": {"Ga–O": 2.01, "Sb–O": 2.05}, "neighbours": {"Ga": "6 O (4 at 2.01 and 2 at 2.02 Å) [GaO₆ octahedron, angles 79 to 101°]", "Sb": "6 O (4 at 2.05 and 2 at 2.06 Å) [SbO₆ octahedron, angles 77 to 102°]", "O1": "1 Ga at 2.02 Å and 2 Sb at 2.06 Å", "O2": "1 Ga at 2.01 Å and 2 Sb at 2.05 Å"}, "shortest_distances_of_other_pairs_Å": {"Ga–Sb": 3.15, "Sb–Sb": 3.16}, "lowest_mixture_of_other_formulas": [{"formula": "GaSbO4", "space_group": "I4_1md", "share_of_atoms": 0.667, "formation_energy_eV_per_atom": -1.797, "structure_is_from": "OQMD"}, {"formula": "SbO2", "space_group": "C2/c", "share_of_atoms": 0.333, "formation_energy_eV_per_atom": -1.499, "structure_is_from": "the Materials Project"}], "energy_above_that_mixture_meV_per_atom": 117}, "notes_on_the_results": {"notes": ["Through its 6 O, Ga shares edges with 2 Sb, and corners with 8 Sb. Through its 6 O, Sb shares edges with 1 Ga and 1 Sb, and corners with 4 Ga and 4 Sb (Sb–O–Sb 128°).", "No moments survive from a start with parallel spins.", "Its electrons could fill whole bands, but these overlap the next by at least 1.81 eV.", "By the formula's charges, its Sb has a partly filled s shell, so in the real crystal those ions may split into two valences and open a gap. In our tests BaBiO₃, SrBiO₃ and BiO₂ were metals with one Bi site, but had gaps in lower forms with two."]}, "run_times": {"relaxation_and_ground_state": ["The learned potential PET-MAD, first guess at the structure, which DFT may not use (18 atoms): 12 s on 4 vCPUs (AMD EPYC).", "r²SCAN single point, 4 runs (18 atoms): from 8 s (100 k-points, light settings) to 28 s (432 k-points) on 4 vCPUs, summing to 60 s.", "r²SCAN relaxation (18 atoms, 192 k-points, 5 steps): 9 s on 16 vCPUs (AMD EPYC).", "r²SCAN single point with band energies (18 atoms, 216 k-points, bands at 121 k-points): 11 s on 16 vCPUs (AMD EPYC).", "r²SCAN single point with density of states (18 atoms, 108 k-points, 864-point k-mesh for the density of states): 13 s on 16 vCPUs (AMD EPYC).", "r²SCAN+SOC single point with density of states (18 atoms, 108 k-points, 864-point k-mesh for the density of states): 34 s on 16 vCPUs (AMD EPYC).", "Together these used 23 vCPU-minutes."]}}